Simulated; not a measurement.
{"formula": "Y2Mo3O12", "space_group": "P-42_1m", "property": "point defect", "of": {"defect": "Y vacancy"}, "method": {"name": "r²SCAN supercell at one k-point, searched from several starting structures in PBEsol, corrected for its size, and set against HSE06's band edges", "program": "VASP 6.6.1, with our DFT code for the band edges and the permittivity, and pydefect 0.10.1 for the correction"}, "notes": ["Charges from +3 to −3 were calculated, in a supercell of 68 atoms whose images lie 10.4 Å apart. There, at one mean-value k-point, away from Γ, VASP relaxed 55 defect structures with PBEsol, and then, with r²SCAN, the best at each charge that the defect held. A relaxation stops, often at its first step in the second functional, once it is predicted to gain under 4 meV more in the first or 8 meV in the second, and that gain is counted. One that runs out of steps may have up to 50 meV left. The size correction (after Kumagai and Oba) uses a static permittivity of 8.0 to 8.3 by axis.", "Each charge's spin was chosen at a k-point that splits degenerate levels, and in PBEsol unless another came close there, so a higher one may be the true one. Only the nearest neighbours are listed, so longer bonds may be left out.", "The remaining notes are on the crystal's structure and ground state.", "A real form can lie above another if it is made at high pressure or temperature. DFT can also misrank two forms, as r²SCAN puts rutile above anatase, and hcp Co above bcc.", "In a wide-gap oxide of Ti, V, Nb, Ta, Mo or W, the gap in r²SCAN is typically 0 to 15% below the measured edge of absorption, by our tests."], "caution": "Some of these results are doubtful; see the notes after them.", "values": {"stable_charges": null, "transition_levels": null, "formation_energy_with_fermi_level_at_valence_band_top_eV": null, "formation_energy_with_fermi_level_in_mid_gap_eV": null}, "structure": {"cell": {"a": 7.366, "c": 10.569}, "sites": [["Y", "4e", 0.1865, 0.6865, 0.2615], ["Mo", "2a", 0, 0, 0], ["Mo", "4e", 0.2069, 0.7069, 0.6444], ["O", "4e", 0.1946, 0.6946, 0.4789], ["O", "4e", 0.3734, 0.8734, 0.6904], ["O", "8f", 0.0045, 0.225, 0.704], ["O", "8f", 0.0407, 0.8095, 0.0967]], "relaxed_in": "r²SCAN", "starting_structure": "a calculated one from the Materials Project"}, "ground_state": {"method": "r²SCAN", "program": "our DFT code", "energy_above_hull_meV_per_atom": 8, "magnetic_order": "none"}, "notes_on_the_results": {"notes": ["The band edges are HSE06's, by our DFT code, 5.0 eV apart. Aligned by the mean electrostatic potential, HSE06's valence-band top lies 0.70 eV below r²SCAN's, and its conduction-band bottom 0.36 eV above r²SCAN's, whose gap is 3.96 eV with the supercell's settings. Unless it is said below, a deep level stays put while those edges move, so its depth changes by that edge's shift.", "The defect's levels aren't settled, since at a charge of +3, +2 and +1 the whole cell rearranged. Started from the same rearrangement, the perfect supercell gains nothing that matters in PBEsol, so the rearrangement is the defect's own, and reaches too far for this cell.", "The study goes on without counting those runs of the defect, so none of the numbers below is settled. That leaves no calculated state at a charge of +3 and +2, though one there may be stable. It may lie far lower, so any formation energy below may be far too high, and any charge beyond those that were calculated is a guess. As the Fermi level rises through the gap, the defect's charge goes from +1 to 0, then −3. (+1/0) lies 1.14 eV above the valence-band top and 3.88 eV below the conduction-band bottom. (0/−3) lies 2.49 eV above the valence-band top and 2.54 eV below the conduction-band bottom. It takes more than one electron at once (negative U), and there the charge −1 lies 0.25 eV higher and −2 lies 0.12 eV higher with its hole self-trapped (and its self-interaction taken out).", "At a charge of −3, its 7 nearest O (at first 2.24 to 2.40 Å away) move by 0.1 to 0.5 Å outwards. At a charge of 0, with one unpaired electron and 94% of the atoms' spin on two O, one O atom nearby moves 2.0 Å, and then has 1 O at 1.33 Å, while one other O atom moves 1.9 Å towards the site. At a charge of +1, with two unpaired electrons and 94% of the atoms' spin on two O, one O atom nearby moves 1.4 Å towards the site, and then has 1 Mo at 1.70 Å, while 5 other O atoms move 0.7 to 1.3 Å, and two O have formed a bond of 1.23 Å.", "Formation energy, not settled: 5.38 eV with the Fermi level in mid-gap (4.31 eV at the valence-band top and −2.16 eV at the conduction-band bottom), under the conditions of growth that favour the defect most, with a chemical potential, counted from the element at 0 K, of −8.77 eV for Y, in equilibrium with O₂ gas at 1000 K and 1 bar and solid Y₂Mo₄O₁₅ from the Materials Project. Under the conditions that favour it least, it costs 2.21 eV more. Where the energy is below zero, the defect would form until it had moved the Fermi level.", "At a charge of −2 the defect can capture an electron from the conduction-band bottom, which frees 2.66 eV. Its luminescence isn't settled, since its levels aren't, so these numbers are only for information. The atoms then move, by 4.2 amu^½ Å in mass-weighted distance, and give 1.08 eV to phonons, so the emission peaks at 1.58 eV. Of that relaxation, 0.35 eV is the correction for the cell's size, mostly for the ions' polarisation beyond it. The motion and its forces are only those within the cell. By the forces that set off that motion, the phonons' mean energy is 68 meV, and so the Huang–Rhys factor is 16. That makes the band 0.64 eV wide at half its height in the cold, and 0.69 eV at 300 K. The two states' parabolas cross 0.58 eV up, which is the classical barrier to capture without light. Any error in HSE06's gap passes into these energies. This capture is at the level (−2/−3), 2.37 eV above the valence-band top and 2.66 eV below the conduction-band bottom. That isn't among the levels above, since the state at a charge of −2 misses being stable by 0.12 eV where it comes nearest. In that state the hole traps itself. 52% of its orbital is on one O, with 30% in all on two more O nearby. The first O's bond to Mo, of 1.78 Å, lengthens by 0.07 Å, and its bond to Y, of 2.20 Å, lengthens by 0.13 Å. The O moves 0.25 Å relative to those neighbours.", "At a charge of +3, +2, +1, 0 and −1 at least one starting structure didn't settle, or rearranged the whole cell, and is left out. At a charge of −1 or above, the vacancy's holes can bond the anions around it in many ways. So further starting structures brought those anions together, or moved one towards the empty site. The most promising new structures, if any, were also relaxed in r²SCAN, and count where it finds them clearly lower. A still lower one isn't ruled out.", "These further numbers aren't settled. States at a charge of +3, +2 and +1 aren't counted, since the whole cell rearranged. If they are counted, then by r²SCAN's own states, at +3, +2, +1, 0, −1, −2 and −3, without the trapped one, (+3/+2) lies 0.68 eV above the valence-band top, (+2/+1) lies 1.07 eV above the valence-band top and (+1/0) lies 1.23 eV above the valence-band top.", "The remaining notes are on the crystal's structure and ground state.", "The crystal lies 8 meV per atom above another structure of this formula, one built by analogy with a form of Sm₂Mo₃O₁₂, in space group C2/c."], "on_the_method": {"known_error": "This sort of defect wasn't checked systematically, but donors' levels deeper than 0.1 eV were 0.4 eV from measured ones on average, and anion vacancies' 0.6 eV; formation energies were 0.5 eV off for Schottky and Frenkel pairs, nearly all in halides, and a like calculation of neutral oxygen vacancies was 0.8 eV off."}}, "run_times": {"this_property": ["Our DFT code, r²SCAN single point (34 atoms, 3×3×3 k-mesh): 24 s on 4 vCPUs (Intel Xeon).", "Our DFT code, HSE06 single point with band energies (34 atoms, 8 k-points, bands at 1 k-point): 2.3 min on 16 vCPUs (Intel Xeon).", "Our DFT code, r²SCAN single point with band energies (34 atoms, 32 k-points, bands at 4 k-points): 42 s on 4 vCPUs (Intel Xeon).", "Our DFT code, r²SCAN DFPT Γ-point phonons, permittivity and Born charges with their ground state (34 atoms, 3×3×3 k-mesh, further k-points of its own for the field's response): 1.7 min on 16 vCPUs (AMD EPYC).", "pydefect, finite-size charge corrections, 72 runs: 1 to 5 s each on 4 vCPUs, summing to 2.8 min.", "Its runs, timed or not, include those on the perfect crystal, and any on an element, but not those behind its hull of competing phases."]}}